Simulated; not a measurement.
{"formula": "Y6As2PS3", "space_group": "C2/m", "property": "plasma frequency and Fermi velocity", "method": {"name": "r²SCAN", "program": "The DFT code and BoltzTraP2 26.3.1", "known_error": "In our tests on 28 metals, its plasma frequencies missed the measured ones by 13% in the median and were mostly too high, most of all in the magnets Fe and FeSn, at 1.7 and 2.6 times the measured."}, "notes": ["BoltzTraP2 interpolated the bands from 4730 irreducible k-points. The sums over the Fermi surface are at 300 K, without spin–orbit coupling. The plasma frequency is Drude's, unscreened. All electrons are taken to have one mean free path λ, which isn't calculated. Correlations that make electrons heavier are left out."], "structure": {"cell": {"a": 17.434, "b": 4.005, "c": 7.994, "beta": 103.05}, "sites": [["Y", "4i", 0.1636, 0, 0.0807], ["Y", "4i", 0.1662, 0, 0.5837], ["Y", "4i", 0.4996, 0, 0.2417], ["As", "4i", 0.3334, 0, 0.6667], ["P", "2a", 0, 0, 0], ["S", "2c", 0, 0, 0.5], ["S", "4i", 0.3327, 0, 0.1666]], "relaxed_in": "r²SCAN", "starting_structure": "a calculated one from the Alexandria database"}, "values": {"plasma_frequency_eV": 4.5, "rms_fermi_velocity_1e5_m_per_s": 7.56, "resistivity_times_mean_free_path_1e-16_ohm_m2": 19.2, "lowest_plasma_frequency_eV": 4.22, "highest_plasma_frequency_eV": 4.87, "resistivity_times_mean_free_path_along_best_axis_1e-16_ohm_m2": 16.8, "resistivity_times_mean_free_path_along_worst_axis_1e-16_ohm_m2": 20.9}, "ground_state": {"method": "r²SCAN", "program": "dft", "energy_above_hull_meV_per_atom": 7, "magnetic_order": "none"}, "notes_on_the_results": {"notes": ["The plasma frequency is 4.87 eV at 2° from a, 4.37 along b and 4.22 at 2° from the normal to the ab plane, with a root mean square of 4.50. On their own k-mesh, these sums have 0.31 states per eV and atom at the Fermi level.", "The resistivity times λ is 16.8 × 10⁻¹⁶ Ω m² at 4° from a, 20.4 along b and 20.9 at 4° from the normal to the ab plane, with a harmonic mean of 19.2."]}, "run_times": {"this_property": ["r²SCAN single point with band energies, 12 runs (12 atoms, 200 k-points): from 10 s (bands at 82 k-points) to 49 s (bands at 1,577 k-points) on 16 vCPUs (AMD EPYC), summing to 5.6 min.", "BoltzTraP2, band interpolation and Boltzmann transport, 4 runs (12 atoms, 5 bands): from 6 s (82 irreducible k-points) to 25 s (1,886 irreducible k-points) on 4 vCPUs, summing to 46 s.", "BoltzTraP2, band interpolation and Boltzmann transport (12 atoms, 5 bands, 4,730 irreducible k-points): 54 s on 32 vCPUs (Intel Xeon).", "Together these used 2.0 vCPU-hours."]}}